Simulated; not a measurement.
{"formula": "TiV5", "space_group": "Cmmm", "property": "magnetic ground state among collinear orders", "method": {"name": "r²SCAN", "program": "dft", "known_error": "On metals of V to Ni other than oxides and halides in our tests, it told rightly whether a magnet has a net moment or is an antiferromagnet in 82 of 96, made strong magnets' net moments 14% too large on average, and gave moments to 13 of 22 that have no magnetic order. Its competing phases and elements may have used any of our builds. Put on one zero, their energies agreed within 0.13 meV per atom in nine of ten, but about one magnetic run in fifty ended in another state."}, "notes": ["The moments are spins alone, and a site's is that within a sphere whose radius is about 0.4 of its atom's shortest bond.", "A label such as V1 counts that element's sites, in the structure's order.", "Plain r²SCAN's moments in the antiferromagnetic metals that we tested were about right where the measured ones are large, but 1 to 2 μB too high where those are about 2 μB or less. Plain r²SCAN also gives moments, small or large, to many metals that have no magnetic order.", "r²SCAN's large moments on V made several metals' volumes over 5% too large in our tests."], "caution": "Some of these results are doubtful; see the notes after them.", "structure": {"cell": {"a": 4.322, "b": 12.985, "c": 3.06}, "sites": [["Ti", "2a", 0, 0, 0], ["V", "2c", 0.5, 0, 0.5], ["V", "4i", 0, 0.3333, 0], ["V", "4j", 0, 0.1741, 0.5]], "relaxed_in": "r²SCAN", "starting_structure": "a calculated one from the Alexandria database"}, "values": {"magnetic_order": "antiferromagnetic", "kind_of_order_is_decided_in_this_method": true, "net_moment_μB_per_formula_unit": 0.0, "site_moments_μB": {"V1": [1.59, -1.59], "V3": [1.26, -1.26]}, "list_of_orders": [{"order": "the ground state's order (spins opposed in all of the V3–V3 pairs at 2.88 Å, all of the V1–V1 pairs at 3.06 Å and none of the V1–V3 pairs at 4.19 Å)", "energy_meV_per_magnetic_atom": -58}, {"order": "spins opposed in half of the V2–V3 pairs at 2.53 Å, none of the V3–V3 pairs at 2.88 Å, all of the V1–V1 pairs at 3.06 Å and all of the V1–V3 pairs at 4.19 Å", "energy_meV_per_magnetic_atom": -48}, {"order": "spins opposed in none of the V3–V3 pairs at 2.88 Å, all of the V1–V1 pairs at 3.06 Å and all of the V1–V3 pairs at 4.19 Å", "energy_meV_per_magnetic_atom": -47}, {"order": "spins opposed in all of the V2–V3 pairs at 2.53 Å, none of the V3–V3 pairs at 2.88 Å, none of the V1–V1 pairs at 3.06 Å and all of the V1–V3 pairs at 4.19 Å (0.2 to 1.5 μB on V)", "energy_meV_per_magnetic_atom": 0}]}, "ground_state": {"method": "r²SCAN", "program": "dft", "energy_above_hull_meV_per_atom": 18}, "notes_on_the_results": {"notes": ["By their coarse meshes of k-points, the list's energies can be several meV off.", "Spins are opposed in all of the V3–V3 pairs at 2.92 Å and in all of the V1–V1 pairs at 3.06 Å.", "This is the lowest state found from 29 collinear starts. The list's distances and energies, per magnetic atom, are from rougher runs with fewer k-points, on the structure relaxed from parallel spins. With the two compared states relaxed and with the full k-points, this state lies 61 meV per magnetic atom below the state that parallel spins led to. Some spins of a parallel start turned over by themselves, so there is no relaxed parallel state to compare with. The list leaves out further states, from −24 up. The atoms that count as magnetic here are 3/5 of the V."]}}